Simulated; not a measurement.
{"formula": "K7CaLu2B15O30", "space_group": "R32", "property": "effective masses", "method": {"name": "r²SCAN without spin–orbit coupling or phonons, as the bare bands' conductivity masses, averaged over each edge's carriers at 300 K", "program": "The DFT code and BoltzTraP2 26.3.1", "known_error": "We have no test on bands as narrow as its holes', whose masses depend strongly on the functional, and whose real carriers often hop as small polarons, while in our tests the electrons' masses of 12 semiconductors were 8% off HSE06's."}, "notes": ["A carrier's mass is the harmonic mean over directions.", "The distance to the next band is the least at one k-point, among the states within 0.1 eV of the edge.", "r²SCAN puts lutetium's filled 4f level too high, so it may form the valence top here or mix into it, where a real crystal's doesn't.", "Coordinates of k are in the reciprocal axes of the conventional cell.", "The remaining notes are on the crystal's structure and ground state.", "The gap in r²SCAN is typically 20 to 30% too narrow, by our tests."], "caution": "Some of these results are doubtful; see the notes after them.", "structure": {"cell": {"a": 13.16, "c": 14.889}, "sites": [["K", "3a", 0, 0, 0], ["K", "9d", 0.4896, 0, 0], ["K", "9e", 0.4627, 0, 0.5], ["Ca", "3b", 0, 0, 0.5], ["Lu", "6c", 0, 0, 0.2796], ["B", "9d", 0.7493, 0, 0], ["B", "18f", 0.0806, 0.5541, 0.2754], ["B", "18f", 0.0958, 0.8699, 0.1384], ["O", "18f", 0.0026, 0.8164, 0.08], ["O", "18f", 0.0074, 0.484, 0.2055], ["O", "18f", 0.0343, 0.5964, 0.3386], ["O", "18f", 0.0522, 0.142, 0.6139], ["O", "18f", 0.0582, 0.1602, 0.2041]], "relaxed_in": "r²SCAN", "starting_structure": "a measured one from the Crystallography Open Database"}, "values": {"electron_mass_mₑ": 0.64, "electron_masses_by_direction_mₑ": {"in the ab plane": 0.65, "along c": 0.62}, "electron_density_of_states_mass_mₑ": 0.63, "effective_density_of_conduction_states_at_300_K_per_cm3": 1.3e+19, "conduction_bottom_at": "Γ", "distance_to_the_next_conduction_band_eV": 0.93, "hole_mass_mₑ": 4.4, "hole_masses_by_direction_mₑ": {"in the ab plane": 4.3, "along c": 4.6}, "hole_density_of_states_mass_mₑ": 11, "effective_density_of_valence_states_at_300_K_per_cm3": 9.1e+20, "valence_top_at": "near k = (0, 0.02, 0.23)", "distance_to_the_next_valence_band_eV": 0.0}, "ground_state": {"method": "r²SCAN", "program": "dft", "energy_above_hull_meV_per_atom": 0, "magnetic_order": "none"}, "notes_on_the_results": {"notes": ["The valence band comes within 0.02 eV of its top at a point near k = (0.32, 0, 0.34) too.", "HSE06 puts the valence top at zone-boundary point k = (0.5, 0.5, 0), so the holes' masses may differ from these."]}, "run_times": {"this_property": ["r²SCAN single point with band energies, 6 runs (55 atoms, 3×3×3 k-mesh): from 12 s (bands at 1 k-point) to 4.2 min (bands at 320 k-points) on 16 vCPUs (AMD EPYC), summing to 14 min.", "BoltzTraP2, band interpolation and Boltzmann transport (55 atoms, 10 bands, 349 irreducible k-points): 5 s on 4 vCPUs (AMD EPYC).", "Together these used 3.7 vCPU-hours."]}}